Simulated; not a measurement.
{"formula": "PtSi", "space_group": "Pnma", "property": "relaxed structure and ground state", "method": {"name": "optB86b-vdW", "program": "VASP 6.6.1", "in_general": "The crystal is relaxed with density functional theory in VASP, a plane-wave PAW code, using optB86b-vdW, a nonlocal van der Waals functional, with spin. DFT starts from a learned potential's guess (PET-MAD or PET-OMat) where that lies near the starting structure, and from the starting structure too where the guess goes far. A few collinear magnetic orders are tried wherever a moment survives, and the relaxation keeps the starting symmetry unless such an order lowers it. All this is at 0 K, for perfectly ordered crystals, without zero-point energy, spin–orbit coupling or a Hubbard U. VASP gives the energies, forces and stresses, and our own optimiser moves the atoms and the cell, with the stress corrected for the finite cutoff."}, "structure": {"cell": {"a": 5.649, "b": 3.619, "c": 5.961}, "sites": [["Pt", "4c", 0.0047, 0.25, 0.1932], ["Si", "4c", 0.3212, 0.25, 0.9163]], "relaxed_in": "optB86b-vdW", "starting_structure": "a measured one from the Crystallography Open Database", "before_relaxation": {"space_group": "Pnma", "cell": {"a": 5.577, "b": 3.587, "c": 5.916}, "sites": [["Pt", "4c", 0.0044, 0.25, 0.1922], ["Si", "4c", 0.323, 0.25, 0.917]]}}, "values": {"volume_Å3_per_atom": 15.23, "density_g_per_cm3": 12.16, "formation_energy_eV_per_atom": -0.646, "band_gap_eV": 0.0, "magnetic_order": "none"}, "measured": ["Measured at an unlisted temperature: a = 5.577 Å, b = 3.587 Å and c = 5.916 Å (Graeber et al., Acta Crystallographica B 29, 1991, 1973; COD 2106969). The relaxed volume is 3.0% larger. In the measured cell, the relaxed fractional coordinates put every atom within 0.02 Å of its measured place."], "notes_on_the_results": {"notes": ["Relaxed PtSi: space group Pnma, 8 atoms in the primitive cell, 15.23 Å³ per atom, 12.16 g/cm³", "Neighbours: Pt has 6 Si at 2.43 to 2.66 Å and 4 Pt (2 at 2.90 and 2 at 2.93 Å). Si has 6 Pt at 2.43 to 2.66 Å and 2 Si at 2.89 Å.", "Formation energy: −0.646 eV per atom, from fcc Pt (space group Fm-3m) and Si (space group Fd-3m).", "Magnetism: no moments. No lower state came from starting with parallel spins.", "Band gap (optB86b-vdW): none, so it is a metal. Its electrons could fill whole bands, but these overlap the next by at least 1.65 eV. The density of states at the Fermi level, averaged over about 0.1 eV, is 0.24 per eV per atom."]}, "run_times": {"this_calculation": ["VASP, optB86b-vdW single point, 4 runs (8 atoms): from 34 s (54 k-points, spin-polarised, light settings) to 77 s (400 k-points) on 16 vCPUs, summing to 3.8 min.", "The learned potential PET-OMat, finite-difference Hessian to precondition DFT's relaxation, 2 runs (8 atoms): 8 to 10 s each on 4 vCPUs (AMD EPYC).", "VASP, optB86b-vdW relaxation, 2 runs (8 atoms): 2.8 min (160 k-points, 5 steps) and 6.2 min (400 k-points, 4 steps) on 16 vCPUs.", "VASP, optB86b-vdW single point with band energies (8 atoms, 400 k-points, bands at 190 k-points): 93 s on 16 vCPUs (AMD EPYC).", "Together these used 3.8 vCPU-hours."]}}